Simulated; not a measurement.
{"formula": "CsCo2SbBr8", "space_group": "R-3", "property": "relaxed structure and formation energy", "method": {"name": "r²SCAN+U+rVV10 (U = 2.3 eV on Co)", "program": "dft", "known_error": "On oxides and halides with a U in our tests, it missed measured formation enthalpies by 0.03 eV per atom and volumes by 2% on average. Its competing phases and elements may have used any of our builds. Put on one zero, their energies agreed within 0.13 meV per atom in nine of ten, but about one magnetic run in fifty ended in another state."}, "notes": ["A learned potential took the relaxation's first steps, and DFT finished it. No distortion of lower symmetry was looked for, except any that an order of spins or orbitals brings, so the crystal may be unstable against one.", "The values with spin–orbit coupling rest on a further run, with no atom moved and the spins started along c. All the others leave it out.", "The hull is built from a list of measured and predicted phases of these elements, in the same method. Most of those were relaxed by a learned potential and then loosely by DFT, which in a few left the potential's cell as it was.", "The energies of the metals with a U, and of O₂, F₂ and Cl₂, each have a shift that is fitted to measured formation enthalpies.", "A label such as Br1 counts that element's sites, in the structure's order.", "Our list of phases has no other structure of this formula, so none was compared.", "In our tests on five chlorides and bromides, the gap in r²SCAN with a U was up to 1.5 eV too narrow.", "With spin–orbit coupling a gap in r²SCAN+U+rVV10 is usually too narrow, so it needn't be nearer the real one than the gap without.", "r²SCAN+U+rVV10 can choose the wrong magnetic order, or give one to a crystal that really has none."], "caution": "Some of these results are doubtful; see the notes after them.", "structure": {"cell": {"a": 6.747, "c": 29.023}, "sites": [["Cs", "3a", 0, 0, 0], ["Co", "6c", 0, 0, 0.2491], ["Sb", "3b", 0, 0, 0.5], ["Br", "6c", 0, 0, 0.3298], ["Br", "18f", -0.0017, 0.3158, 0.8892]], "relaxed_in": "r²SCAN+U+rVV10 (U = 2.3 eV on Co)", "before_relaxation": {"source": "a calculated one from the Alexandria database", "space_group": "R-3", "cell": {"a": 6.866, "c": 31.683}, "sites": [["Cs", "3a", 0, 0, 0], ["Co", "6c", 0, 0, 0.243], ["Sb", "3b", 0, 0, 0.5], ["Br", "6c", 0, 0, 0.3166], ["Br", "18f", 0.0013, 0.3302, 0.8864]]}}, "values": {"formation_energy_eV_per_atom": -0.872, "energy_above_hull_meV_per_atom": 66, "band_gap_eV": 2.49, "gap_is_direct": false, "least_direct_gap_eV": 2.52, "density_g_per_cm3": 4.41, "volume_Å3_per_atom": 31.78, "magnetic_order": "antiferromagnetic", "kind_of_order_is_decided_in_this_method": true, "net_moment_μB_per_formula_unit": 0.0, "formation_energy_with_spin_orbit_eV_per_atom": -0.867, "band_gap_with_spin_orbit_eV": 2.38, "dimensions_of_bonding": 3, "is_polar": false, "nearest_neighbours_Å": {"Co–Br": 2.34, "Sb–Br": 2.81, "Cs–Br": 3.86}, "neighbours": {"Cs": "12 Br (6 at 3.86 and 6 at 3.90 Å) [CsBr₁₂ cuboctahedron]", "Co": "4 Br (1 at 2.34 and 3 at 2.44 Å) [CoBr₄ tetrahedron]", "Sb": "6 Br at 2.81 Å [SbBr₆ octahedron]", "Br1": "1 Co at 2.34 Å and 3 Cs at 3.90 Å", "Br2": "1 Co at 2.44 Å, 1 Sb at 2.81 Å (Co–Br–Sb 121°) and 1 Cs at 3.86 Å"}, "lowest_mixture_of_other_formulas": [{"formula": "CoBr2", "space_group": "P-3m1", "share_of_atoms": 0.5, "formation_energy_eV_per_atom": -0.679, "structure_is_from": "the Materials Project"}, {"formula": "Cs3Sb2Br9", "space_group": "P-3m1", "share_of_atoms": 0.292, "formation_energy_eV_per_atom": -1.349, "structure_is_from": "the Materials Project"}, {"formula": "CsSb2Br7", "space_group": "P-1", "share_of_atoms": 0.208, "formation_energy_eV_per_atom": -0.985, "structure_is_by_analogy": true}], "energy_above_that_mixture_meV_per_atom": 66}, "notes_on_the_results": {"notes": ["Through its 4 Br, Co shares corners with 3 Sb. Through its 6 Br, Sb shares corners with 6 Co. That count leaves out Cs.", "The formation energy is relative to bcc Cs, Co's fitted energy, rhombohedral Sb and solid Br₂.", "Occupations of the d shells' natural orbitals, out of 1 for each spin, with U = 2.3 eV on Co: Co, majority 1.00 × 4, 0.99 and minority 0.99 × 2, 0.15, 0.11 × 2.", "The electrons with a U may settle in several states, and this is the lowest that a search found in this cell.", "The band gap is indirect, from the zone-boundary point k = (0, 0.5, 1) to a point near k = (0.34, 0.32, 0.02). The least direct gap lies at a point near k = (0.33, 0.33, 0). Here k is in the reciprocal axes of the conventional cell."]}, "run_times": {"relaxation_and_ground_state": ["The learned potential PET-OMat, first guess at the structure, which DFT may not use (12 atoms): 9 s on 4 vCPUs (Intel Xeon).", "r²SCAN+U+rVV10 single point, 8 runs (12 atoms, spin-polarised): from 14 s to 27 s (both of those: 25 k-points, light settings) on 4 vCPUs (Intel Xeon), summing to 2.8 min.", "r²SCAN+U+rVV10 single point, 15 runs (spin-polarised): from 6 s (12 atoms, 49 k-points, light settings) to 26 s (24 atoms, 16 k-points, light settings) on 16 vCPUs, summing to 3.9 min.", "r²SCAN+U+rVV10 search for the lowest filling of the orbitals, 2 runs (12 atoms, 16 k-points, spin-polarised, light settings): 54 s to 2.6 min each on 4 vCPUs (Intel Xeon).", "r²SCAN+U+rVV10 relaxation, 2 runs (12 atoms, spin-polarised): 14 s (32 k-points, 2 steps) and 26 s (25 k-points, 8 steps) on 16 vCPUs (Intel Xeon).", "r²SCAN+U+rVV10 single point (12 atoms, 25 k-points, light settings): 28 s on 4 vCPUs (Intel Xeon).", "r²SCAN+U+rVV10 single point with band energies, 4 runs (12 atoms, spin-polarised): from 16 s (25 k-points, bands at 11 k-points) to 36 s (108 k-points, bands at 39 k-points) on 16 vCPUs (Intel Xeon), summing to 1.9 min.", "r²SCAN+U+rVV10+SOC single point with band energies, 2 runs (12 atoms, 25 k-points): 25 s (bands at 11 k-points) and 26 s (with a search for the band edges over many further k-points) on 16 vCPUs (Intel Xeon).", "Together these used 2.4 vCPU-hours."]}}